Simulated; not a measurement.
{"formula": "Ga8BiAs7", "space_group": "F-43m", "property": "vacancy", "of": {"defect": "Ga vacancy", "site": ["Ga", "16e", 0.1312, 0.1312, 0.1312], "charge": 0}, "method": {"name": "r²SCAN supercell, relaxed in a fixed cell", "program": "dft", "known_error": "In 25 pure metals the vacancy's energy was 0.3 eV from the measured one on average and up to 1.1 eV off, and five vacancies other than O's in compounds with a gap were 0.2 to 1.1 eV too low; no alloy or metallic compound was checked, and of magnetic compounds only two oxides, whose O vacancies were 0.3 and 0.9 eV too high."}, "notes": ["It is in a supercell of 64 atoms that repeats every 11.5 Å.", "In the compound the chemical potential of Ga is at most its element's, and wherever it is lower, the vacancy costs less by as much.", "Only the neutral defect was calculated, though in a crystal with a gap a charged one may cost less.", "An element's sites are numbered in the order in which the structure lists them.", "The values leave out spin–orbit coupling.", "The remaining notes are on the crystal's structure and ground state.", "Without spin–orbit coupling, the gap in r²SCAN of a compound of Pb, Bi or Po can be far wider than the real one, as it is in PbTe and Bi₂Te₃.", "With spin–orbit coupling a gap in r²SCAN is usually too narrow, so it needn't be nearer the real one than the gap without."], "values": {"formation_energy_with_its_atom_put_in_its_element_eV": 2.08, "the_same_with_no_atom_moved_eV": 3.0, "element_as": "α-Ga (space group Cmce)", "change_of_net_moment_muB": null}, "structure": {"cell": {"a": 11.507}, "sites": [["Ga", "16e", 0.1312, 0.1312, 0.1312], ["Ga", "16e", 0.6246, 0.6246, 0.6246], ["Bi", "4a", 0, 0, 0], ["As", "4b", 0.5, 0.5, 0.5], ["As", "24g", 0.0001, 0.25, 0.25]], "relaxed_in": "r²SCAN", "starting_structure": "an ordered model of a disordered alloy, made by putting other elements into a structure from the Materials Project or the Crystallography Open Database and relaxing it with the learned potential PET-OMat"}, "ground_state": {"method": "r²SCAN", "program": "dft", "energy_above_hull_meV_per_atom": 37, "magnetic_order": "none"}, "notes_on_the_results": {"notes": ["Of the sites that DFT relaxed, the cheapest is Ga1. The energy with no atom moved is rough, since it adds the gain by relaxing as found on the relaxation's coarser k-points.", "Relaxing moves the nearest atoms: 3 As by 0.15 Å inwards; 1 Bi by 0.77 Å inwards. The distances that shorten by 0.4 Å or more, to under 3.6 Å, are 3 As–Bi from 4.07 to 3.27 Å.", "It has no moment in this cell, where both spins share an odd number of electrons equally, though a lone vacancy would have at least one unpaired. The crystal's gap in r²SCAN is 0.22 eV, and the vacancy leaves 3.0 empty states in it, about 0.1 eV above the valence band (from −0.5 to 0.3 eV in this cell). Electrons or holes crowd the band of so small a cell, and an estimate of that, 0.07 eV, has been taken off the energy.", "The final run's finer k-points raised the vacancy's energy by 0.08 eV, which is included. A learned potential (PET-OMat) gave DFT its first guess, and found no other low minimum by pushing the atoms around this vacancy. From the undistorted crystal, DFT reached the same energy. A further starting structure for DFT, on one of the sites, had a new bond between two of the vacancy's anions. That gave no clearly lower form. A further site was relaxed only with that potential, which puts Ga2 higher, though it can misrank them."]}, "run_times": {"this_property": ["The learned potential PET-OMat, relaxations of a supercell with a vacancy (63 atoms, 2 defect positions): 37 s on 16 vCPUs (AMD EPYC).", "r²SCAN relaxation in a fixed cell, 4 runs (2×2×2 k-mesh): from 30 s (64 atoms, 5 steps) to 76 s (63 atoms, 8 steps) on 16 vCPUs (AMD EPYC), summing to 3.1 min.", "r²SCAN single point, 8 runs (63 atoms): from 23 s (2×2×2 k-mesh) to 74 s (2×2×2 k-mesh, spin-polarised) on 16 vCPUs (AMD EPYC), summing to 6.6 min.", "r²SCAN single point, 2 runs (16 atoms): 13 s (32 k-points) and 15 s (128 k-points) on 4 vCPUs (AMD EPYC).", "Together these used 2.8 vCPU-hours.", "Its runs, timed or not, include those on the perfect crystal, but not any shared ones behind its element's energy."]}}